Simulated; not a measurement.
{"title": "On Co(0001) with an adatom, one Co atom takes 1 tfac", "sort": "ligands on a metal's adatom", "process": "A model of a step in thermal atomic layer etching. Materials and reagents are varied systematically, so this pair needn't be a known or workable etch.", "surface": "Co(0001) with an adatom. The reacting atom is the added Co. It starts with 3 Co as neighbours.", "notation": "Each energy is that of its equation's right side less the left, so it's negative where energy is released. What isn't in square brackets is a gas. tfac is trifluoroacetylacetonate.", "series": [{"series": "On metals with an adatom, a metal atom takes 1 tfac", "what_changes": "the surface", "here": "Co(0001) with an adatom"}, {"series": "On Co(0001) with an adatom, one Co atom takes 1 of an anionic ligand", "what_changes": "the ligand", "here": "tfac"}, {"series": "On Co(0001) with an adatom, one Co atom takes one tfac after another", "what_changes": "their number", "here": 1}], "method": {"slab": "The slab was cut from the crystal at r²SCAN+rVV10's lattice, with 3 atomic layers, of which the lowest is held at the bulk's places. One further atom sits where the crystal would go on. For this record DFT relaxed all but the 25 held atoms of the slab's 76 (Co₇₆), in a periodic cell of 12.32 by 12.32 Å at 60° (1.31 nm²) that is 25 Å high.", "dft": "Plane-wave PAW DFT in our DFT code, with a cutoff of 570 eV (around which the plane waves fade out), a 3×3 mesh of k-points centred on Γ, Gaussian smearing of 0.1 eV and a dipole correction. Each gas is one molecule in a box, at the same cutoff. Structures were converged on r²SCAN+rVV10's own forces, to 0.03 eV/Å unless a doubt says otherwise, by our optimiser, in which a learned potential only chooses the next point. Each energy is then a single point with a search for lower electronic states, magnetic ones included. That search keeps the metal's magnetic order.", "search": "Each changed surface was searched with the potential PET-MAD-S 1.6, learned from r²SCAN without spin, with D3(BJ) added, in 144 to 192 relaxations from random starts, short hot dynamics and ligands placed anew. The lowest forms were then annealed and ranked again by a second learned potential, for further starts. Only forms in which every ligand is whole and bonded to the reacting atom, and no other metal atom has moved by over 1.6 Å, were counted. Each ligand also had to be no more than 0.3 Å further from the adatom than from the terrace. Molecules' shapes and spins were searched with the learned potential OrbMol-v2. DFT relaxed the lowest one or few of each, and its own lowest is given. A lower form may exist.", "crystal": "The bulk crystal is Co in the space group P6_3/mmc, relaxed in r²SCAN+rVV10, with a 22×22×12 mesh of k-points."}, "known_errors": ["This sort of step hasn't been checked against measurements on surfaces.", "A search with twice the effort and another seed led DFT to a form of one of the changed surfaces over 0.1 eV lower in 11 of 46 repeated cases (by up to 1.33 eV). Those repeats were made without any deeper search. On halides, slabs with 1.5 to 2.1 times the atoms changed 12 cases' energies by 0.076 eV on average (2.1% of their mean size), and by at most 0.22. VASP, on the same structures and where it found the same total moments, changed 26 cases' energies by 0.035 eV on average (1.3% of their mean size), and by at most 0.18. A finer k-mesh changed 24 cases' energies by 0.007 eV on average (0.2% of their mean size), and by at most 0.08.", "Molecules and crystals passed our check of the changes between like cases, against measured or tabulated enthalpies, which include the vibrations that these energies lack. r²SCAN+rVV10's mean errors, with their shares of the enthalpies' mean size, were 0.17 eV (5%) for 19 sublimations of halides, 0.10 eV (9%) for 13 gaseous dimers and adducts, 0.31 eV (33%) for 9 gas reactions that each exchange two to four F for Cl (half of it from InF₃ alone) and 0.33 eV (35%) for 4 reactions that form gaseous acetylacetonates. In the first two groups its values mostly lie above the enthalpies. On r²SCAN+rVV10's structures the four shares were 4, 8, 50 and 52% in HSE06-D3(BJ); 11, 10, 39 and 46% in rev-vdW-DF2; 43, 42, 41 and 53% in RPBE; 4, 5, 35 and 24% in ωB97M-V.", "Energies are electronic ones, extrapolated to no smearing, with no zero-point, thermal or entropy terms and no spin–orbit coupling. They hold for this slab and coverage, and the slab's size wasn't varied for this case.", "These are differences between minima. No barrier was calculated, nor any decomposition of the ligands, and each gas is the one written molecule, though some would condense or form larger ones."], "values": [{"quantity": "energy to take up the last ligand from its acid", "definition": "[the starting surface] + Htfac → [the surface with 1 tfac on its Co atom] + 0.5 H₂", "eV": {"r²SCAN+rVV10": -1.99, "rev-vdW-DF2": -1.14, "RPBE": 0.87}}, {"quantity": "energy for the atom to leave with its ligands", "definition": "[the surface with 1 tfac on its Co atom] → [the surface without its Co atom] + Co(tfac)", "eV": {"r²SCAN+rVV10": 3.92, "rev-vdW-DF2": 3.12, "RPBE": 0.87}, "agreement": "The 2 methods with dispersion agree on the sign, and span 0.80 eV, or 20% of r²SCAN+rVV10's value. RPBE, without dispersion, has the same sign as r²SCAN+rVV10."}, {"quantity": "energy of the whole removal from this site", "definition": "[the starting surface] + Htfac → [the surface without its Co atom] + Co(tfac) + 0.5 H₂", "eV": {"r²SCAN+rVV10": 1.92, "rev-vdW-DF2": 1.98, "RPBE": 1.73}, "agreement": "The 2 methods with dispersion agree on the sign, and span 0.06 eV, or 3% of r²SCAN+rVV10's value. RPBE, without dispersion, has the same sign as r²SCAN+rVV10."}, {"quantity": "energy of the whole removal from the bulk crystal", "definition": "[one Co atom's share of the bulk crystal] + Htfac → Co(tfac) + 0.5 H₂", "eV": {"r²SCAN+rVV10": 2.78, "rev-vdW-DF2": 3.06, "RPBE": 2.58}, "agreement": "The 2 methods with dispersion agree on the sign, and span 0.28 eV, or 10% of r²SCAN+rVV10's value. RPBE, without dispersion, has the same sign as r²SCAN+rVV10."}], "notes": ["In the surface with 1 tfac on its Co atom one tfac has a Bader charge of -1.5, so the surface has reduced it, and it's no longer a plain singly charged anion."], "states": {"about": "All of these are r²SCAN+rVV10's, unless a key names another method. An atom's number is its place in the cell, and a bonded neighbour is any atom within about 1.3 times the sum of the covalent radii. Atoms' moments are Hirshfeld's. Where a molecule has no bound empty level, its LUMO is a state of its box. A d band's centre is taken from 10 eV below the Fermi level to 5 eV above. The dipole is the whole cell's, and is positive where its positive end is on top. Numbers differ from state to state. Positions are those of the reacting atom, its ligands and their bonded neighbours, or of the atoms around a vacancy, with the vacuum along +z.", "each": [{"state": "the starting surface", "formula": "Co₇₆", "bonded_neighbours_Å": {"Co76": "Co69 2.24, Co68 2.25, Co64 2.25"}, "bonds_that_tie_it_to_the_surface_Å": {"Co76": [2.24, 2.25, 2.25]}, "bader_charges_e": {"Co76": 0.11}, "moments_muB": {"cell": 134.24, "Co76": 2.3}, "work_function_eV": 4.73, "d_band_centres_from_the_fermi_level_eV": {"Co76": -2.08}, "cell's_moment_by_method_muB": {"r²SCAN+rVV10": 134.2, "rev-vdW-DF2": 128.9, "RPBE": 128.9}, "dipole_e_Å": 0.25, "positions_Å": "Co64 9.86 4.18 9.93; Co68 8.59 6.41 9.95; Co69 11.16 6.42 9.93; Co76 9.89 5.67 11.62"}, {"state": "the surface with 1 tfac on its Co atom", "formula": "Co₇₆C₅H₄O₂F₃", "other_starts_relaxed_by_dft_lie_higher_by_eV": [0.01, 0.07, 0.09], "bonded_neighbours_Å": {"Co76": "O77 1.95, O86 2.06, Co69 2.30, Co64 2.33, Co68 2.57, Co65 2.61"}, "bonds_that_tie_it_to_the_surface_Å": {"Co76": [2.3, 2.33, 2.57, 2.61]}, "ligands'_bonds_to_metal_atoms_Å": ["tfac: O77–Co65 2.01, O77–Co76 1.95, C78–Co70 1.99, C84–Co74 2.09, O86–Co73 2.09, O86–Co76 2.06"], "rise_from_its_starting_place_Å": 0.07, "bader_charges_e": {"Co76": 0.6, "O77": -1.15, "O86": -1.17, "sum over the ligands": -1.51}, "moments_muB": {"cell": 133.3, "Co76": 2.25, "O77": 0.06, "O86": 0.04}, "work_function_eV": 4.6, "d_band_centres_from_the_fermi_level_eV": {"Co76": -1.95}, "cell's_moment_by_method_muB": {"r²SCAN+rVV10": 133.3, "rev-vdW-DF2": 128.0, "RPBE": 128.3}, "dipole_e_Å": 0.34, "positions_Å": "Co64 9.76 4.20 9.89; Co65 12.25 4.31 10.29; Co68 8.61 6.32 10.04; Co69 11.07 6.44 9.68; Co70 13.61 6.45 10.03; Co73 9.84 8.48 10.15; Co74 12.40 8.57 10.04; Co76 10.41 5.53 11.69; O77 12.29 5.18 12.11; C78 13.29 6.09 11.96; C79 14.45 5.68 12.86; F80 15.54 6.46 12.71; F81 14.83 4.41 12.63; F82 14.09 5.75 14.15; C83 13.06 7.53 11.90; C84 11.79 8.22 12.00; C85 11.71 9.43 12.90; O86 10.61 7.57 11.86; H87 13.89 8.11 12.30; H88 11.56 9.08 13.93; H89 10.86 10.06 12.63; H90 12.63 10.02 12.86"}, {"state": "Htfac", "formula": "C₅H₅O₂F₃", "bonded_neighbours_Å": {"H1": "O11 1.02"}, "bader_charges_e": {"H1": 0.65, "O11": -1.19}}, {"state": "H₂", "formula": "H₂", "bonded_neighbours_Å": {"H1": "H2 0.74"}, "bader_charges_e": {"H1": 0.0, "H2": 0.0}}, {"state": "the surface without its Co atom", "formula": "Co₇₅", "moments_muB": {"cell": 129.37}, "work_function_eV": 5.03, "dipole_e_Å": -0.01}, {"state": "Co(tfac)", "formula": "CoC₅H₄O₂F₃", "other_starts_relaxed_by_dft_lie_higher_by_eV": [0.0, 0.31, 0.31], "bonded_neighbours_Å": {"Co1": "O11 1.83, O2 1.84"}, "bader_charges_e": {"Co1": 0.85, "O2": -1.17, "O11": -1.19}, "moments_muB": {"molecule": 2.0, "Co1": 2.02}, "homo_lumo_gap_eV": {"r²SCAN+rVV10": 1.9}, "positions_Å": "Co1 11.20 9.20 7.81; O2 9.98 7.84 7.67; C3 8.79 8.30 7.85; C4 7.74 7.19 7.75; F5 7.78 6.61 6.54; F6 7.97 6.23 8.67; F7 6.48 7.63 7.94; C8 8.37 9.60 8.11; C9 9.16 10.77 8.27; C10 8.49 12.07 8.57; O11 10.44 10.82 8.17; H12 7.31 9.74 8.23; H13 8.71 12.79 7.78; H14 8.89 12.49 9.49; H15 7.41 11.97 8.66"}]}, "run_times": ["r²SCAN+rVV10 relaxation in our DFT code, with the learned potential PET-OMat choosing the steps, 2 runs (75 to 76 atoms): 1,879 to 3,106 s each on 32 vCPUs (AMD EPYC, Intel Xeon).", "r²SCAN+rVV10 single point in our DFT code, with a search for lower electronic states, 6 runs (75 to 90 atoms): 621 to 2,022 s each on 32 vCPUs (AMD EPYC, Intel Xeon).", "rev-vdW-DF2 single point in our DFT code, with a search for lower electronic states, 3 runs (75 to 90 atoms): 205 to 305 s each on 32 vCPUs (AMD EPYC).", "RPBE single point in our DFT code, with a search for lower electronic states, 3 runs (75 to 90 atoms): 283 to 383 s each on 32 vCPUs (Intel Xeon).", "search for low forms with the learned potential PET-MAD and D3(BJ), 2 runs (75 to 90 atoms): 1,083 to 1,361 s each on 16 vCPUs (AMD EPYC).", "r²SCAN+rVV10 relaxation in our DFT code, with the learned potential PET-MAD choosing the steps, 4 runs (90 atoms): 952 to 2,190 s each on 32 vCPUs (AMD EPYC).", "anneals by molecular dynamics, and relaxations with a learned potential, and not DFT, 2 runs (75 to 90 atoms): 64 to 81 s each on one shared H100.", "search for a molecule's low forms with the learned potential OrbMol-v2, 3 runs (2 to 15 atoms): 16 to 101 s each on 8 vCPUs (AMD EPYC).", "r²SCAN+rVV10 relaxation of a molecule in our DFT code, with the learned potential OrbMol-v2 choosing the steps, 6 runs (2 to 15 atoms): 10 to 953 s each on 16 vCPUs (AMD EPYC, Intel Xeon).", "r²SCAN+rVV10 single point of a molecule in our DFT code, with a search for lower electronic states, 5 runs (15 atoms): 43 to 431 s each on 16 vCPUs (AMD EPYC, AMD EPYC 9755, Intel Xeon).", "rev-vdW-DF2 single point of a molecule in our DFT code, with a search for lower electronic states, 2 runs (15 atoms): 20 to 291 s each on 16 vCPUs (AMD EPYC, Intel Xeon).", "RPBE single point of a molecule in our DFT code, with a search for lower electronic states, 2 runs (15 atoms): 10 to 127 s each on 16 vCPUs (AMD EPYC, Intel Xeon Platinum 8488C).", "r²SCAN+rVV10 single point of a molecule in our DFT code, with a search for lower electronic states (2 atoms): 37 s on 8 vCPUs (AMD EPYC).", "rev-vdW-DF2 single point of a molecule in our DFT code, with a search for lower electronic states (2 atoms): 16 s on 8 vCPUs (AMD EPYC).", "RPBE single point of a molecule in our DFT code, with a search for lower electronic states (2 atoms): 8 s on 8 vCPUs (AMD EPYC).", "r²SCAN+rVV10 single point of the bulk crystal in our DFT code, with a search for lower electronic states (2 atoms): 6 s on 16 vCPUs (AMD EPYC).", "rev-vdW-DF2 single point of the bulk crystal in our DFT code, with a search for lower electronic states (2 atoms): 6 s on 16 vCPUs (AMD EPYC).", "RPBE single point of the bulk crystal in our DFT code, with a search for lower electronic states (2 atoms): 4 s on 16 vCPUs (AMD EPYC)."]}